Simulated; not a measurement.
{"material": "amorphous SiO₂/largely crystalline HfO₂ with an oxide layer of 75% P and 25% Ge", "family": "dipole layers between amorphous silica and largely crystalline hafnia", "design": {"dopant": "P", "codopant": "Ge", "share": 25}, "added_cations_1e14_per_cm2": {"Ge": 1.81, "P": 5.44}, "method": "Learned potentials made this structure. NEP89 quenched the two films, and PET-MAD relaxed them, and then, with every mass set to 25 u, melted the middle of the stack at 5000 K, held it at 3200 K for 4.5 ps, cooled it to 1400 K in 9 ps and then to 100 K, and relaxed it. r²SCAN at 500 eV (PAW, Γ point, dipole correction) then relaxed it for up to 12 steps, towards 0.12 eV/Å. Atoms tagged 0 stayed where the potentials put them, and those tagged 2 moved as one body. The undoped stacks' and crystalline oxides' values were calculated beforehand in the DFT code, with the same PAW files. A threshold shift is the vacuum step of a blank, which is the same stack with a layer of HfO₂, less this stack's. In trials with P alone, no chain of bonds joined the silica to the hafnia in 3 of 16 cells. The shift of such a cell is that of two separate faces with the oxide between them, and not of a bonded gate stack.", "check_against_measurements": "This method missed its check: for six elements, differences between mean shifts were 0.32 V off, where 0.25 was allowed and predicting no change gives 0.44. That supports a large change's direction, and not its size. The other quantities are unchecked. No measured shift was compared for Ge. No measured shift was compared for P.", "limits": "There is no silicon channel, gate metal or fixed charge, and the layer was put at the interface by hand. The potentials have no explicit long-range electrostatics. PET-MAD's energies favour large dipoles more than r²SCAN's do, so it probably exaggerates differences between layers. The slab's free faces can set its gap. The melt's height is fixed by an assumed volume for each oxide, which the added thickness mostly repeats.", "note": "This is one small glass. Its step scatters from glass to glass by 0.6 to 1.2 V, depending on the layer, so only the mean of many is a prediction. A state's shares are as the DFT code divides it among the atoms, and another division would give other shares.", "zero_of_the_shifts": "The blank only adds HfO₂ to HfO₂, which should shift nothing, yet its vacuum step lies 0.26 ± 0.05 V from that of the stack with no layer, for an unknown cause. So the zero of these shifts is unsure by about that much, and those from the blank were mostly more negative than the measured ones. This layer's mean shift is negative from the blank and positive from the stack with no layer, so the calculation doesn't show which way it moves a threshold.", "threshold_shift_of_all_cells_V": {"mean": -0.185, "standard_error": 0.107, "cells": 119, "mean_from_the_stack_with_no_layer": 0.08}, "r2SCAN": {"vacuum_step_hafnia_less_silica_eV": -1.283, "slab_gap_eV": 3.904, "highest_filled_state_shares": {"O": 0.94, "Si": 0.0, "Hf": 0.06, "Ge": 0.0, "P": 0.0}, "lowest_empty_state_shares": {"O": 0.4, "Si": 0.0, "Hf": 0.6, "Ge": 0.0, "P": 0.0}, "threshold_shift_V": -0.056, "largest_force_left_eV_per_angstrom": 0.066, "dopants": {"Ge": {"effective_coordination_number": 3.94, "oxygen_bond_angstrom": 1.748, "share_of_its_oxygens_on_Si": 0.38, "share_of_its_oxygens_on_Hf": 0.25}, "P": {"effective_coordination_number": 3.79, "oxygen_bond_angstrom": 1.527, "share_of_its_oxygens_on_Si": 0.09, "share_of_its_oxygens_on_Hf": 0.7}}, "Si_O_Si_bridges": 45, "oxygens_on_one_Si": 6, "O_O_bonds": 0}, "structure_from_the_learned_potentials": {"cell_angstrom": [10.5, 10.5, 31.0], "elements": "O Si O O O O Si O O O Si O O O Si O O Si O Si O Si O O O Si O Si Si O Si Si O O O O Si O O O O O Si O O O O O Si Si Si Si O O O O O O O O Si O O Si Si Si O O Si O Si O Hf O O O Hf Hf Hf O O O Hf Hf O O O Hf Hf O O Hf O O O O Hf O O Hf Hf Hf O O O O O O Hf O Hf O O O O O Hf O Hf Hf O Hf O Hf O O O O O O Hf O Hf O O O O O Hf Hf O O O O O O O O O O O O Ge P O O P O O P O O P O P O O Ge P O O", "tags": "101011110110010110111010100010111101110000100001001010100100000101101100222222211122122112121111122112221122211121212121212121212211221212111211111111111111111111111111111", "positions_angstrom": [[7.054, 2.555, 13.393], [9.276, 6.598, 9.207], [1.208, 10.048, 10.396], [2.996, 5.014, 5.49], [8.185, 2.937, 11.046], [9.617, 8.91, 11.71], [0.452, 3.99, 12.605], [0.285, 0.438, 12.74], [1.563, 6.036, 7.221], [8.631, 6.235, 10.628], [0.954, 10.35, 14.09], [9.256, 2.443, 7.775], [2.486, 1.594, 9.215], [3.587, 7.689, 16.975], [8.118, 1.306, 7.664], [9.385, 0.69, 10.484], [2.992, 2.283, 13.671], [5.619, 5.34, 8.761], [3.252, 0.699, 11.561], [2.645, 0.266, 10.156], [9.475, 3.767, 13.198], [3.418, 9.474, 7.744], [5.178, 2.748, 11.532], [8.483, 7.932, 8.689], [5.048, 0.77, 13.411], [4.455, 5.193, 6.193], [5.246, 6.572, 5.831], [1.819, 4.564, 6.558], [5.999, 1.69, 12.494], [4.248, 5.209, 7.851], [3.448, 0.837, 13.144], [1.386, 3.823, 10.455], [1.443, 4.361, 13.819], [0.664, 5.045, 11.344], [0.328, 7.123, 9.154], [5.464, 7.242, 14.088], [10.409, 10.285, 11.306], [2.995, 4.006, 10.392], [0.644, 3.569, 9.062], [4.739, 2.2, 7.907], [10.146, 8.079, 6.78], [4.772, 8.794, 7.168], [7.909, 6.37, 12.037], [6.522, 4.073, 8.242], [7.016, 1.912, 6.63], [3.622, 9.763, 9.347], [6.17, 6.789, 8.289], [6.898, 0.712, 11.561], [5.922, 2.996, 7.151], [5.887, 7.631, 6.916], [7.951, 1.404, 10.54], [8.675, 8.676, 7.263], [2.559, 10.244, 13.921], [8.685, 10.321, 7.312], [0.996, 2.742, 11.646], [0.257, 4.085, 6.454], [2.465, 3.141, 7.079], [8.942, 6.783, 13.219], [2.119, 8.528, 7.597], [7.323, 1.287, 9.078], [10.026, 3.853, 7.908], [3.101, 0.407, 7.011], [5.366, 3.873, 5.891], [4.354, 4.135, 11.283], [0.922, 7.451, 7.66], [8.015, 3.546, 12.549], [5.27, 5.161, 10.361], [9.201, 5.213, 8.308], [2.979, 3.859, 13.951], [3.915, 4.606, 12.811], [3.167, 1.871, 7.759], [7.318, 8.254, 6.426], [9.706, 2.422, 23.98], [8.351, 9.426, 25.441], [3.1, 5.922, 25.451], [8.351, 5.922, 25.442], [9.719, 5.921, 23.974], [7.049, 4.17, 25.08], [9.718, 9.423, 23.972], [4.514, 5.705, 21.955], [5.588, 3.467, 19.611], [7.189, 2.314, 21.699], [1.804, 7.672, 25.08], [7.056, 7.673, 25.072], [2.987, 4.575, 19.854], [8.292, 0.686, 23.49], [5.901, 2.424, 25.508], [0.848, 7.843, 21.509], [6.053, 7.428, 21.404], [3.042, 4.164, 23.499], [2.661, 0.836, 20.0], [1.796, 0.674, 25.088], [7.031, 5.344, 17.711], [9.378, 6.304, 18.04], [4.519, 2.657, 21.828], [2.244, 9.404, 21.472], [3.848, 9.617, 20.211], [0.648, 2.422, 25.51], [5.571, 4.17, 23.696], [0.186, 10.272, 17.009], [2.204, 4.897, 21.673], [4.466, 5.922, 23.978], [0.323, 4.17, 23.697], [5.911, 5.927, 25.5], [3.33, 4.071, 15.516], [10.177, 0.963, 18.503], [3.055, 7.674, 23.496], [5.57, 0.676, 23.696], [4.454, 2.424, 23.987], [8.644, 2.863, 19.153], [1.302, 0.705, 21.596], [10.342, 9.594, 21.944], [5.912, 9.421, 25.502], [5.5, 0.405, 19.913], [5.581, 7.674, 23.684], [4.888, 9.496, 21.947], [7.049, 0.675, 25.079], [6.942, 1.492, 17.522], [4.466, 9.424, 23.98], [6.52, 10.241, 18.168], [3.092, 2.425, 25.468], [3.249, 6.505, 18.895], [8.293, 4.163, 23.492], [3.566, 2.659, 19.972], [0.659, 5.926, 25.504], [7.219, 8.3, 18.508], [3.1, 9.425, 25.452], [10.046, 1.592, 20.877], [0.322, 0.677, 23.697], [3.041, 0.686, 23.501], [6.862, 3.385, 18.104], [2.38, 6.786, 20.744], [1.798, 4.169, 25.087], [8.343, 2.424, 25.459], [1.314, 6.264, 18.246], [0.333, 7.673, 23.687], [1.892, 2.825, 21.388], [8.306, 7.674, 23.486], [6.694, 0.339, 21.569], [6.179, 3.973, 21.547], [7.296, 8.969, 21.406], [0.658, 9.42, 25.503], [8.716, 9.908, 16.53], [7.036, 5.758, 21.139], [0.421, 5.875, 21.999], [5.472, 3.424, 16.578], [6.697, 7.486, 11.869], [4.408, 9.894, 17.982], [10.398, 7.788, 19.748], [7.259, 4.973, 12.473], [8.038, 9.253, 14.177], [2.512, 8.678, 18.869], [9.426, 8.429, 13.373], [4.05, 3.852, 16.895], [8.069, 0.452, 19.772], [0.349, 8.814, 14.294], [9.198, 1.506, 19.596], [6.356, 9.551, 16.11], [0.435, 0.728, 15.321], [7.72, 9.071, 15.701], [2.231, 9.95, 16.742], [4.768, 7.702, 19.861], [0.109, 7.17, 18.363], [4.053, 5.218, 17.563], [5.401, 7.723, 12.717], [4.354, 8.397, 11.967], [0.164, 8.302, 17.34], [7.733, 6.89, 17.661], [3.193, 9.044, 17.485], [7.945, 7.552, 15.975], [3.378, 2.807, 17.805]]}, "structure_after_r2SCAN": {"cell_angstrom": [10.5, 10.5, 31.0], "elements": "O Si O O O O Si O O O Si O O O Si O O Si O Si O Si O O O Si O Si Si O Si Si O O O O Si O O O O O Si O O O O O Si Si Si Si O O O O O O O O Si O O Si Si Si O O Si O Si O Hf O O O Hf Hf Hf O O O Hf Hf O O O Hf Hf O O Hf O O O O Hf O O Hf Hf Hf O O O O O O Hf O Hf O O O O O Hf O Hf Hf O Hf O Hf O O O O O O Hf O Hf O O O O O Hf Hf O O O O O O O O O O O O Ge P O O P O O P O O P O P O O Ge P O O", "tags": "101011110110010110111010100010111101110000100001001010100100000101101100222222211122122112121111122112221122211121212121212121212211221212111211111111111111111111111111111", "positions_angstrom": [[7.12, 2.583, 13.39], [9.276, 6.598, 9.207], [1.24, 10.05, 10.411], [2.996, 5.014, 5.49], [8.234, 2.956, 11.038], [9.621, 8.953, 11.711], [0.529, 4.008, 12.612], [0.3, 0.478, 12.716], [1.563, 6.036, 7.221], [8.661, 6.264, 10.647], [1.011, 10.403, 14.049], [9.256, 2.443, 7.775], [2.486, 1.594, 9.215], [3.831, 8.073, 17.032], [8.118, 1.306, 7.664], [9.426, 0.715, 10.436], [3.092, 2.321, 13.7], [5.619, 5.34, 8.761], [3.299, 0.757, 11.547], [2.668, 0.278, 10.167], [9.54, 3.806, 13.185], [3.418, 9.474, 7.744], [5.236, 2.767, 11.537], [8.483, 7.932, 8.689], [5.108, 0.783, 13.399], [4.455, 5.193, 6.193], [5.246, 6.572, 5.831], [1.819, 4.564, 6.558], [6.063, 1.714, 12.501], [4.248, 5.209, 7.851], [3.512, 0.873, 13.135], [1.421, 3.82, 10.447], [1.523, 4.361, 13.831], [0.735, 5.056, 11.342], [0.328, 7.123, 9.154], [5.647, 7.367, 14.182], [10.425, 10.31, 11.292], [3.035, 3.981, 10.379], [0.644, 3.569, 9.062], [4.739, 2.2, 7.907], [10.146, 8.079, 6.78], [4.772, 8.794, 7.168], [7.934, 6.419, 12.057], [6.522, 4.073, 8.242], [7.016, 1.912, 6.63], [3.622, 9.763, 9.347], [6.17, 6.789, 8.289], [6.961, 0.735, 11.57], [5.922, 2.996, 7.151], [5.887, 7.631, 6.916], [7.989, 1.423, 10.529], [8.675, 8.676, 7.263], [2.609, 10.266, 13.87], [8.685, 10.321, 7.312], [1.044, 2.752, 11.65], [0.257, 4.085, 6.454], [2.465, 3.141, 7.079], [8.933, 6.876, 13.252], [2.119, 8.528, 7.597], [7.323, 1.287, 9.078], [10.026, 3.853, 7.908], [3.101, 0.407, 7.011], [5.366, 3.873, 5.891], [4.388, 4.138, 11.28], [0.922, 7.451, 7.66], [8.076, 3.578, 12.543], [5.288, 5.172, 10.355], [9.201, 5.213, 8.308], [3.075, 3.902, 13.974], [3.968, 4.64, 12.794], [3.167, 1.871, 7.759], [7.318, 8.254, 6.426], [9.969, 2.812, 24.051], [8.614, 9.816, 25.512], [3.363, 6.312, 25.522], [8.613, 6.311, 25.513], [9.981, 6.311, 24.045], [7.312, 4.559, 25.151], [9.981, 9.813, 24.043], [4.787, 6.109, 22.031], [5.876, 3.818, 19.669], [7.487, 2.695, 21.75], [2.067, 8.062, 25.152], [7.318, 8.062, 25.143], [3.332, 4.96, 19.916], [8.555, 1.076, 23.561], [6.164, 2.814, 25.58], [1.117, 8.218, 21.581], [6.302, 7.797, 21.475], [3.305, 4.554, 23.57], [2.934, 1.212, 20.087], [2.059, 1.064, 25.159], [7.24, 5.698, 17.817], [9.615, 6.635, 18.127], [4.803, 3.04, 21.898], [2.507, 9.779, 21.534], [4.106, 9.979, 20.271], [0.911, 2.812, 25.581], [5.834, 4.56, 23.767], [0.392, 10.576, 17.023], [2.495, 5.282, 21.724], [4.729, 6.312, 24.049], [0.585, 4.56, 23.768], [6.173, 6.317, 25.571], [3.498, 4.175, 15.511], [10.392, 1.312, 18.477], [3.318, 8.064, 23.567], [5.833, 1.066, 23.767], [4.717, 2.813, 24.058], [8.88, 3.207, 19.169], [1.564, 1.075, 21.659], [10.614, 9.974, 22.016], [6.174, 9.811, 25.573], [5.754, 0.778, 19.97], [5.844, 8.064, 23.755], [5.132, 9.891, 22.013], [7.312, 1.065, 25.15], [7.171, 1.823, 17.55], [4.728, 9.814, 24.051], [6.762, 10.592, 18.223], [3.355, 2.815, 25.54], [3.505, 6.861, 18.92], [8.556, 4.553, 23.563], [3.853, 3.024, 20.032], [0.922, 6.316, 25.576], [7.482, 8.652, 18.577], [3.363, 9.815, 25.523], [10.336, 1.942, 20.855], [0.585, 1.066, 23.768], [3.304, 1.076, 23.572], [7.096, 3.724, 18.126], [2.635, 7.157, 20.773], [2.06, 4.559, 25.158], [8.606, 2.814, 25.53], [1.558, 6.61, 18.317], [0.596, 8.063, 23.758], [2.167, 3.221, 21.436], [8.569, 8.064, 23.558], [6.94, 0.721, 21.632], [6.468, 4.344, 21.614], [7.538, 9.354, 21.494], [0.921, 9.809, 25.574], [8.928, 10.199, 16.519], [7.303, 6.14, 21.207], [0.72, 6.26, 22.091], [5.688, 3.791, 16.613], [6.698, 7.507, 11.872], [4.636, 10.276, 18.044], [10.65, 8.133, 19.823], [7.317, 5.002, 12.475], [8.14, 9.452, 14.203], [2.75, 9.045, 18.931], [9.446, 8.518, 13.393], [4.244, 4.153, 16.906], [8.325, 0.802, 19.812], [0.396, 8.882, 14.283], [9.449, 1.855, 19.602], [6.552, 9.836, 16.182], [0.582, 0.864, 15.25], [7.903, 9.342, 15.754], [2.454, 10.31, 16.799], [5.028, 8.066, 19.918], [0.346, 7.506, 18.444], [4.143, 5.552, 17.476], [5.474, 7.805, 12.806], [4.394, 8.477, 12.106], [0.392, 8.632, 17.409], [7.976, 7.226, 17.752], [3.427, 9.421, 17.551], [8.157, 7.831, 16.047], [3.641, 3.124, 17.878]]}, "run_times": ["melt and quench of 2 cells with the learned potential PET-MAD, 64 runs (171 atoms): 2,592 to 8,457 s each on 4 vCPUs (AMD EPYC, Intel Xeon).", "r²SCAN relaxation, 127 runs (171 atoms): 116 to 1,870 s each on 16 vCPUs (AMD EPYC, Intel Xeon).", "HSE06 single point, 4 runs (171 atoms): 499 to 594 s each on 16 vCPUs (AMD EPYC)."]}